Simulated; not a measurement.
{"series": "Selective deposition: MoCl₅ [molybdenum pentachloride], after pyridine, on two surfaces. The first is each member in turn, and the second is amorphous SiO₂ with 4.1 OH per nm²", "what_changes": "the first surface", "about": "These values are gathered from the members' own records, and the series may have further members that aren't given here. A pair of members is compared in the methods that have both. The methods disagree on it if two put it in opposite orders, each by more than any stated margin, and it's otherwise too close to tell if one is within that margin. Signs are counted likewise. A percentage is null where the mean size is within the margin. Agreement between methods doesn't show that they're right.", "quantities": [{"quantity": "the inhibitor's binding energy on the first clean surface less that on the second, in eV, which is negative where the first binds it more strongly", "methods_and_checks": ["Plane-wave PAW DFT, on periodic slabs. Learned potentials quenched any glass and proposed the poses and paths, and r²SCAN+rVV10 refined the lowest, so it gives the structures, bond lengths and charges. The other functionals' energies are single points on those structures, with hybrids only where the slab has a gap. A lower pose or path may exist, and only a few sorts of first reaction were searched. This method's transition states missed our check against measurements: r²SCAN+rVV10 put 18 of 19, mostly of small molecules on silicon and metals, lower against the gas than experiments do, and was off by 0.38 eV on average (76% of their mean size, or 3.7 decades in a rate at 250 °C), and rev-vdW-DF2 by 0.30 eV (59%). A second check judged r²SCAN+rVV10's mean errors by pass marks that we fixed beforehand. Its measurements are mostly of small molecules, and its desorptions mostly of weakly bound ones, near 200 K. The 55 free-energy barriers to desorption from metals were 22% off, mostly too high, which passes, but is no better than guessing one value for all (rev-vdW-DF2 was 30% off, mostly too low, and misses). Without Au and Ag r²SCAN+rVV10's error is 32%, which would miss. The 31 on bare oxides and graphite were 18% off, which passes (rev-vdW-DF2 was 29% off, and misses). The 20 prefactors of desorption were 1.5 decades off, mostly too high, which only just passes, but is no better than guessing one value for all. The 16 free-energy barriers to a first reaction on metals were 26% off, mostly too low, which misses (rev-vdW-DF2 was 26% off, mostly too low, and misses). The 14 free-energy barriers to a layer's decomposition on metals were 51% off, mostly too high, which misses, and is no better than guessing one value for all (rev-vdW-DF2 was 50% off, and misses). The worst was four times too high, in a perfect layer that left its fragments no free site, and 3 more layers gave no value. The 10 chances that a precursor reacts at a collision were 4.2 decades off, too high in 8, which misses, and is no better than guessing one value for all (rev-vdW-DF2 was 4.0 decades off, too high in 8, and misses). About half of those references are our estimates from the dose that saturates a face, whereas the calculation is for its best site. The 12 chances that H₂ or CH₄ reacts at a collision with a metal were 1.6 decades off, too high in 12, which passes (rev-vdW-DF2 was 1.0 decades off, too high in 10, and passes). The 43 full layers' densities were 27% off, which misses. On metals the outcome was right for 42 of 43 molecules that react on heating, and 18 of 27 that leave whole, which misses. Another 5 of its slowest cases hadn't ended. No rate was checked for a precursor of Mo, Ru or Hf, on a native oxide, or for any precursor on a layer. These are calculated steps on ideal slabs, and no forecast of whether or where a film grows, even where the methods agree. A rule that we built on such steps called 22 of 50 published cases of selective deposition rightly (44%), where always saying “no selectivity” gets 25."], "members": [{"member": "amorphous MoO₃ with 4.1 OH per nm² (a model of molybdenum's native oxide)", "note": "Its binding on oxidised Mo has these doubts. D3's coefficients for Mo switch near these structures, by a step of about 0.18 eV for each such atom, so HSE06-D3(BJ)'s values are less sure.", "r²SCAN+rVV10": 0.27, "rev-vdW-DF2": 0.28, "optB88-vdW": 0.33, "HSE06-D3(BJ)": 0.32, "ωB97M-V": 0.22}, {"member": "bare C54-TiSi₂(001)", "r²SCAN+rVV10": -0.35, "rev-vdW-DF2": -0.31, "optB88-vdW": -0.1}, {"member": "bare Cu(111)", "r²SCAN+rVV10": 0.2, "rev-vdW-DF2": 0.37, "optB88-vdW": 0.48}, {"member": "bare Mo(110)", "r²SCAN+rVV10": -2.0, "rev-vdW-DF2": -1.71, "optB88-vdW": -1.34}, {"member": "bare Pt(111)", "note": "Its binding on Pt(111) has these doubts. The program warned of the electronic state or energy of the bound molecule (unconfirmed nonmagnetic state).", "r²SCAN+rVV10": -0.92, "rev-vdW-DF2": -0.46, "optB88-vdW": -0.1}, {"member": "bare Ru(0001)", "r²SCAN+rVV10": -1.62, "rev-vdW-DF2": -1.24, "optB88-vdW": -0.82}, {"member": "bare TiN(100)", "r²SCAN+rVV10": -0.16, "rev-vdW-DF2": 0.21, "optB88-vdW": 0.24}, {"member": "bare cubic TaN(100), distorted", "note": "Its binding on TaN(100) has these doubts. The single point of the bound molecule has a force of 0.19 eV/Å, where the run that made its structure had 0.02. That run had no spin, and the single point has moments. Our TaN(100) has only three planes, which may be too few. ", "r²SCAN+rVV10": -1.38, "rev-vdW-DF2": -1.07, "optB88-vdW": -0.95}], "agreement": {"margin": 0.05, "all methods": {"on_each_member's_sign": {"agree": 7, "disagree": 1}, "on_each_pair's_order": {"agree": 25, "disagree": 2, "too_close_to_tell": 1}}, "rev-vdW-DF2 against r²SCAN+rVV10": {"on_each_member's_sign": {"agree": 7, "disagree": 1}, "on_each_pair's_order": {"agree": 27, "disagree": 1}, "mean_difference": 0.254, "mean_absolute_difference_as_percent_of_the_mean_size": 29.4, "mean_absolute_difference_in_changes_between_members_as_percent_of_their_mean_size": 18.7}, "optB88-vdW against r²SCAN+rVV10": {"on_each_member's_sign": {"agree": 7, "disagree": 1}, "on_each_pair's_order": {"agree": 25, "disagree": 2, "too_close_to_tell": 1}, "mean_difference": 0.463, "mean_absolute_difference_as_percent_of_the_mean_size": 53.6, "mean_absolute_difference_in_changes_between_members_as_percent_of_their_mean_size": 31.6}}}]}